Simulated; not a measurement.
{"formula": "CdV2O6", "space_group": "C2/m", "property": "orbital make-up of the electronic states", "method": {"name": "r²SCAN, with Löwdin's projections of the states", "program": "our DFT code", "known_error": "In our tests on 61 crystals, our DFT code and VASP agreed within 0.05 eV on a centre and 1 point on a share nine times in ten, but another choice of orbitals often changes a share by 10 to 60% of itself, and typically moves a centre by 0.1 eV, or by 0.3 for an early metal's d and 0.7 for a metal's p."}, "notes": ["Our DFT code projects the states on free atoms' orbitals, made orthogonal by Löwdin's method, and our own script averages over energy, so counts and shares are approximate.", "A shell's centre is the mean energy of the middle 80% of its filled states, over all its element's atoms, and its marks are the means around their 10% and 90% points. Its count includes its share of the bonds, so a formally empty shell has one too.", "What a shell has below the lowest energy that is counted, as in the 2s bands of N, O and F, is left out, so its count can be short.", "In our tests against measurement (in arXiv:1505.05245 and arXiv:2007.11150), r²SCAN put the d states of Zn and Cd 1.6 to 3.2 eV too high.", "Energies are from the valence-band top, and states are counted down to −12 eV, or −17 for Cd 4d. A shell may have gaps between its marks, so its centre is a mean and needn't be a level. Weight in a distant band can pull a mark far out, and the centre too.", "The shares of the highest filled and the lowest empty state are means over any states that are degenerate with them. Those within 0.3 eV can differ, since a flatter band nearby can outweigh that state.", "The rest of the states lies in shells that aren't named, such as most elements' outer s, or in no orbital, as between the atoms. Most metals' empty p shells aren't projected on, so their neighbours' counts and shares take in part of that weight.", "The remaining notes are on the crystal's structure and ground state.", "In our tests on thirteen oxides of pentavalent V, the gap in r²SCAN was from 13% narrower than the measured one to 30% wider, and more often wider."], "structure": {"cell": {"a": 9.403, "b": 3.538, "c": 6.979, "beta": 112.48}, "sites": [["Cd", "2a", 0, 0, 0], ["V", "4i", 0.1863, 0, 0.6398], ["O", "4i", 0.0298, 0, 0.6976], ["O", "4i", 0.3051, 0, 0.4361], ["O", "4i", 0.3338, 0, 0.8706]], "relaxed_in": "r²SCAN", "starting_structure": "a measured one from the Crystallography Open Database"}, "values": {"filled_shells": {"Cd 4d": {"electrons_per_atom": 9.9, "centre_eV": -6.29, "lower_mark_eV": -6.7, "upper_mark_eV": -4.3}, "V 3d": {"electrons_per_atom": 2.9, "centre_eV": -3.42, "lower_mark_eV": -5.0, "upper_mark_eV": -1.7}, "O 2p": {"electrons_per_atom": 4.8, "centre_eV": -2.51, "lower_mark_eV": -4.9, "upper_mark_eV": -0.7}}, "shares_within_0.3_eV_of_the_valence_band_top_percent": {"O 2p": 91, "Cd 4d": 6, "V 3d": 2, "the rest": 1}, "shares_within_0.3_eV_of_the_conduction_band_bottom_percent": {"V 3d": 76, "O 2p": 17, "the rest": 6}, "shares_of_the_highest_filled_state_percent": {"O 2p": 93, "Cd 4d": 6, "V 3d": 1, "the rest": 1}, "shares_of_the_lowest_empty_state_percent": {"V 3d": 79, "O 2p": 12, "the rest": 8}}, "ground_state": {"method": "r²SCAN", "program": "our DFT code", "energy_above_hull_meV_per_atom": 0, "magnetic_order": "none"}, "run_times": {"this_property": ["Our DFT code, r²SCAN single point with density of states (9 atoms, 256 k-points, 2,601-point k-mesh for the density of states): 16 s on 16 vCPUs (AMD EPYC)."]}}